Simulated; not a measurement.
{"formula": "BaCuAgSn2", "space_group": "I-4m2", "property": "orbital make-up of the electronic states", "method": {"name": "r²SCAN, with Löwdin's projections of the states", "program": "our DFT code", "known_error": "In our tests on 61 crystals, our DFT code and VASP agreed within 0.05 eV on a centre and 1 point on a share nine times in ten, but another choice of orbitals often changes a share by 10 to 60% of itself, and typically moves a centre by 0.1 eV, or by 0.3 for an early metal's d and 0.7 for a metal's p."}, "notes": ["Our DFT code projects the states on free atoms' orbitals, made orthogonal by Löwdin's method, and our own script averages over energy, so counts and shares are approximate.", "A shell's centre is the mean energy of the middle 80% of its filled states, over all its element's atoms, and its marks are the means around their 10% and 90% points. Its count includes its share of the bonds, so a formally empty shell has one too.", "Energies are from the Fermi level, and states are counted down to −12 eV, or −17 for Ba 5p, Sn 5s and Sn 5p. A shell may have gaps between its marks, so its centre is a mean and needn't be a level. Weight in a distant band can pull a mark far out, and the centre too.", "Densities of states are of both spins, and are converged to about 5%, except beside narrow peaks and in dips. Those at the Fermi level are averaged over about 0.1 eV, so beside a steep edge they take in its tail.", "The rest of the states lies in shells that aren't named, such as most elements' outer s, or in no orbital, as between the atoms. Most metals' empty p shells aren't projected on, so their neighbours' counts and shares take in part of that weight.", "The empty d shell of Ba is projected on for the shares, and not for the counts.", "The d shell of Ba is wide enough to take in part of the neighbours' states, so its weight at the Fermi level can be too high.", "These states are calculated without spin–orbit coupling, which would split Ba 5p and Sn 5p."], "values": {"filled_shells": {"Ba 5p": {"electrons_per_atom": 6.0, "centre_eV": -13.56, "lower_mark_eV": -13.7, "upper_mark_eV": -13.1}, "Cu 3d": {"electrons_per_atom": 9.8, "centre_eV": -2.78, "lower_mark_eV": -3.2, "upper_mark_eV": -2.1}, "Ag 4d": {"electrons_per_atom": 9.8, "centre_eV": -5.17, "lower_mark_eV": -5.7, "upper_mark_eV": -4.2}, "Sn 5s": {"electrons_per_atom": 1.6, "centre_eV": -7.32, "lower_mark_eV": -8.8, "upper_mark_eV": -2.4}, "Sn 5p": {"electrons_per_atom": 3.4, "centre_eV": -2.31, "lower_mark_eV": -5.8, "upper_mark_eV": -0.5}}, "states_at_the_fermi_level_per_eV_per_atom": 0.37, "mean_states_per_eV_per_atom_in_ranges_from_the_fermi_level": {"−1.5 to 0 eV": 0.54, "−0.3 to 0 eV": 0.39, "0 to 0.3 eV": 0.37, "0 to 1.5 eV": 0.27}, "shares_at_the_fermi_level_percent": {"Sn 5p": 54, "Ba 5d": 23, "Cu 3d": 6, "Sn 5s": 5, "Ag 4d": 4, "the rest": 8}, "states_at_the_fermi_level_per_eV_per_atom_of_its_element": {"Ba 5d": 0.41, "Cu 3d": 0.12, "Ag 4d": 0.067, "Sn 5s": 0.042, "Sn 5p": 0.5}}, "structure": {"cell": {"a": 4.768, "c": 11.242}, "sites": [["Ba", "2a", 0, 0, 0], ["Cu", "2c", 0, 0.5, 0.25], ["Ag", "2d", 0, 0.5, 0.75], ["Sn", "4e", 0, 0, 0.3691]], "relaxed_in": "r²SCAN", "starting_structure": "a calculated one from the Alexandria database"}, "ground_state": {"method": "r²SCAN", "program": "our DFT code", "energy_above_hull_meV_per_atom": 52, "magnetic_order": "none"}, "notes_on_the_results": {"notes": ["Within 1.5 eV of the Fermi level the density of states, per eV and atom and averaged over about 0.1 eV, is highest (0.77) at −0.90 eV. It stays above half of that from −2.23 to −0.12 eV, which reaches beyond those 1.5 eV. Within 1.5 eV of the Fermi level it is lowest (0.15) at +1.10 eV."]}, "run_times": {"this_property": ["Our DFT code, r²SCAN single point with density of states, 2 runs (5 atoms, 8×8×8 k-mesh, 15×15×15 k-mesh for the density of states): 49 to 56 s each on 4 vCPUs (AMD EPYC).", "Of these, the runs added for the analysis of the shells (methods run: r²SCAN) used 3.7 vCPU-minutes.", "Of these, the runs added for the analysis of the Fermi level (methods run: r²SCAN) used 3.3 vCPU-minutes.", "A calculation may also rest on runs that weren't added for it."]}}